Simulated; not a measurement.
{"material": "amorphous Nb₄₉La₃₈Ti₁₃ oxide", "family": "optical oxide films and glasses", "design": {"base": "Nb", "second": "Ti", "second_percent": 13, "third": "La", "third_percent": 38, "fourth": null, "fourth_percent": 0}, "nominal_atomic_percent": {"La": 12.44, "Nb": 16.04, "O": 67.27, "Ti": 4.26}, "method": "The learned potential PET-MAD-S 1.6 cooled 6 melts of about 98 atoms (starting temperature 3300 to 4100 K) at 73 to 89 K/ps, with its pressure corrected to DFT's, to 45% of their starting temperature, and then to 300 K in a few ps. r²SCAN+rVV10 then relaxed each glass's atoms and volume at 0 K. Springs kept the hot anions from pairing. So fast a quench leaves more disorder than a real glass has, and the composition may really crystallise or unmix. VASP then calculated the cells in r²SCAN+rVV10 at one k-point, without spin. A cell counts as relaxed if no force is over 0.15 eV/Å. A learned potential proposes how the ions follow a strain or a field, and directions in which it slides are pinned. That can leave one cell's modulus a fifth too high. The moduli are Voigt's averages, an upper bound. Neighbours are counted within 1.32 times the cation's usual distance to its three nearest anions, and their means are over the cations. The mean bond length averages each kind of bond's median. The formation energy is from the elements' crystals and molecules, whose runs had their own cutoff and k-meshes, with no correction. The electrons' responses are plain r²SCAN's. The spectrum is of independent electrons on a finer mesh, with the empty bands raised by HSE06's shift. Tauc's line is fitted where α is 30,000 to 200,000 per cm, and no gap is given where it ends well below the cells' lowest transitions. The index is at 633 nm, from ε∞ in a finite field, with that spectrum's dispersion.", "check_against_measurements": {"summary": "Against measurements on dense films and bulk glasses of oxides and oxynitrides, this method's mean error, and its root-mean-square error in a change, were: density 1% low and 5% (45 cases); Young's modulus 18% low and 21% (29 cases); index 1% high and 3% (34 cases); dielectric constant κ 3% low and 37% (76 cases); Tauc gap 13% low and 23% (31 cases, and 1 with no value). Over amorphous materials of all sorts, they were 1% high and 2% for 50 bond lengths, and 1% high and 13% for 53 coordination numbers. No formation energy or thermal conductivity was compared.", "properties": {"density": {"bar": "met", "least_change_taken_as_resolved": "12%"}, "Young's modulus": {"bar": "missed, with an error in a change of 21% (23% among films), against a bar of 11% and 64% for predicting no change", "least_change_taken_as_resolved": "26%"}, "refractive index": {"bar": "missed, with an error in a change of 4.1% among films, against a bar of 3.5% and 19% for predicting no change", "least_change_taken_as_resolved": "7%"}, "dielectric constant κ": {"bar": "missed, with an error in a change of 37% (45% among films), against a bar of 15% and 90% for predicting no change", "least_change_taken_as_resolved": "57%"}, "Tauc gap": {"bar": "missed, with an error in a change of 23%, against a bar of 9% and 39% for predicting no change", "least_change_taken_as_resolved": "26%"}, "mean bond length": {"bar": "missed, with an error in a change of 2.7% among films, against a bar of 2% and 22% for predicting no change", "least_change_taken_as_resolved": "4%"}, "mean coordination number": {"bar": "missed, with an error in a change of 13% (15% among films), against a bar of 10% and 69% for predicting no change", "least_change_taken_as_resolved": "17%"}}}, "known_limit": "In the comparison with measurements, five of nine films with much La or Zr had a calculated κ of 1.6 to 1.8 times the measured one, though two of LaLuO₃ had a third too little. So a rise in κ that comes from adding either may not be real.", "density_g_per_cm3": {"mean": 5.187, "standard_error": 0.069, "cells": 6}, "youngs_modulus_gpa": {"mean": 76.826, "standard_error": 3.477, "cells": 6}, "refractive_index": {"mean": 2.108, "standard_error": 0.02, "cells": 4}, "static_dielectric_constant": {"mean": 20.385, "standard_error": 0.984, "cells": 4}, "tauc_gap_ev": {"mean": 4.527, "standard_error": 0.048, "cells": 4}, "mean_coordination": {"mean": 6.326, "standard_error": 0.065, "cells": 6}, "mean_bond_length_angstrom": {"mean": 2.207, "standard_error": 0.005, "cells": 6}, "formation_energy_ev_per_atom": {"mean": -3.287, "standard_error": 0.009, "cells": 6}, "reuss_lower_bound_on_youngs_modulus_gpa": 67.604, "neighbours": {"La": {"O": {"number": 7.685, "median_distance_angstrom": 2.504}}, "Nb": {"O": {"number": 5.611, "median_distance_angstrom": 1.964}}, "O": {"La": {"number": 1.413, "median_distance_angstrom": 2.504}, "Nb": {"number": 1.343, "median_distance_angstrom": 1.964}, "Ti": {"number": 0.32, "median_distance_angstrom": 1.914}}, "Ti": {"O": {"number": 5.08, "median_distance_angstrom": 1.914}}}, "spectrum": {"note": "Near and below the gap it includes the defect states that so fast a quench leaves.", "photon_energy_ev": [3.5, 4.0, 4.5, 5.0, 5.5, 6.0, 6.5, 7.0, 7.5], "epsilon_2": [0.0, 0.0, 0.029, 0.563, 2.073, 3.881, 4.955, 5.301, 5.201]}, "notes_on_the_results": {"remarks": ["HSE06's highest filled and lowest empty levels at Γ, which may be a defect's, lie 4.54, 4.14, 4.31, 4.30 eV apart in the cells. It puts the six levels on each side of the gap 1.10 eV further apart, on average, than r²SCAN does.", "Tauc's line is fitted to the cells' mean r²SCAN spectrum of independent electrons, raised by that much, where α is 30,000 to 200,000 cm⁻¹. α first reaches 10,000 cm⁻¹ at 4.70 eV and 100,000 cm⁻¹ at 5.20 eV.", "The cells' own indices are 2.078, 2.081, 2.165, 2.109, and those cells' mean density is 5.142 g/cm³."]}, "run_times": ["melt and quench on the learned potential PET-MAD-S 1.6 (with VASP's single points, to correct its pressure), 6 runs (98 to 100 atoms): 6,150 to 9,829 s each on 4 vCPUs (AMD EPYC, Intel Xeon).", "r²SCAN+rVV10 relaxation in VASP, 6 runs (98 to 100 atoms): 674 to 4,154 s each on 16 vCPUs (AMD EPYC, Intel Xeon).", "r²SCAN response to a field in VASP, 4 runs (98 to 100 atoms): 2,771 to 4,684 s each on 16 vCPUs (AMD EPYC, Intel Xeon).", "r²SCAN response to a field in VASP (again, by damped steps, as the Born charges had missed their sum rule), 2 runs (98 atoms): 2,979 to 3,282 s each on 16 vCPUs (Intel Xeon).", "r²SCAN+rVV10 force constants in VASP, 4 runs (98 to 100 atoms): 829 to 1,884 s each on 16 vCPUs (AMD EPYC, Intel Xeon).", "r²SCAN+rVV10 elastic constants in VASP, 6 runs (98 to 100 atoms): 1,472 to 3,084 s each on 16 vCPUs (AMD EPYC, Intel Xeon).", "HSE06 levels in VASP, 4 runs (98 to 100 atoms): 333 to 671 s each on 16 vCPUs (AMD EPYC, Intel Xeon).", "r²SCAN optical spectrum in VASP, 4 runs (98 to 100 atoms): 909 to 1,885 s each on 16 vCPUs (AMD EPYC, Intel Xeon)."]}